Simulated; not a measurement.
{"formula": "Zr2Pd2InBi", "space_group": "I-42d", "property": "effective masses", "method": {"name": "r²SCAN without spin–orbit coupling or phonons, as the bare bands' conductivity masses, averaged over each edge's carriers at 300 K", "program": "The DFT code and BoltzTraP2 26.3.1", "known_error": "In our tests against HSE06 with spin–orbit coupling, r²SCAN's mean masses were 8% off for the electrons of 12 semiconductors and 13% off for the holes of nine, which were mostly too light."}, "notes": ["A carrier's mass is the harmonic mean over directions.", "The distance to the next band is the least at one k-point, among the states within 0.1 eV of the edge.", "Spin–orbit coupling on its heavy atoms can change the masses markedly.", "Spin–orbit coupling splits a degenerate valence top, and can make the holes' density-of-states mass lighter.", "The remaining notes are on the crystal's structure and ground state.", "Without spin–orbit coupling, the gap in r²SCAN of a compound of Pb, Bi or Po can be far wider than the real one, as it is in PbTe and Bi₂Te₃."], "structure": {"cell": {"a": 6.414, "c": 12.87}, "sites": [["Zr", "8c", 0, 0, 0.2447], ["Pd", "8d", 0.247, 0.25, 0.125], ["In", "4a", 0, 0, 0], ["Bi", "4b", 0, 0, 0.5]], "relaxed_in": "r²SCAN", "starting_structure": "a calculated one from the Open Quantum Materials Database"}, "values": {"electron_mass_mₑ": 0.6, "electron_masses_by_direction_mₑ": {"in the ab plane": 0.6, "along c": 0.61}, "electron_density_of_states_mass_mₑ": 1.3, "effective_density_of_conduction_states_at_300_K_per_cm3": 3.8e+19, "conduction_bottom_at": "Γ", "distance_to_the_next_conduction_band_eV": 0.0, "hole_mass_mₑ": 0.92, "hole_masses_by_direction_mₑ": {"in the ab plane": 0.89, "along c": 0.96}, "hole_density_of_states_mass_mₑ": 2.6, "effective_density_of_valence_states_at_300_K_per_cm3": 1.1e+20, "valence_top_at": "Γ", "distance_to_the_next_valence_band_eV": 0.0}, "ground_state": {"method": "r²SCAN", "program": "dft", "energy_above_hull_meV_per_atom": 0, "magnetic_order": "none"}, "notes_on_the_results": {"notes": ["Two bands meet at the valence top."]}, "run_times": {"this_property": ["r²SCAN single point with band energies (12 atoms, 5×5×5 k-mesh, bands at 27 k-points): 25 s on 4 vCPUs (AMD EPYC).", "r²SCAN single point with band energies, 5 runs (12 atoms, 5×5×5 k-mesh): from 25 s (bands at 128 k-points) to 40 s (bands at 320 k-points) on 16 vCPUs (AMD EPYC), summing to 2.6 min.", "BoltzTraP2, band interpolation and Boltzmann transport (12 atoms, 9 bands, 628 irreducible k-points): 24 s on 4 vCPUs (Intel Xeon).", "Together these used 44 vCPU-minutes."]}}